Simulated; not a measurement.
{"molecule": "VO(OiPr)2", "what": "The cross section and rate for the ionisation of diisopropoxooxovanadium by electrons, with its polarisability, in the gas", "formula": "C6H14O3V", "ligands": {"OiPr": "isopropoxo"}, "about": "Each species is calculated as one molecule in vacuum, in its lowest form found. Molecules are chosen to fill series, and some have never been made.", "series": ["The ions of V(O)X2, in the gas", "The ions of VO(OiPr)ₙ, in the gas"], "method": {"structure": "The lowest form found of the neutral, a doublet, from starts that the learned potential OrbMol-v2 proposed. It was relaxed in ωB97X-D3(BJ), in PySCF.", "cross_section": "The binary-encounter-Bethe (BEB) model of Kim and Rudd (Phys. Rev. A 50, 3954), a formula with no fitted constant, on the binding and kinetic energies of Hartree–Fock orbitals from PySCF 2.15.1. Those are in def2-TZVP. The level with the largest share (53%) of the orbital that ωB97X-D3(BJ)'s ion lacks is moved to ωB97M-V's vertical ionisation energy, as is any that lies above that, and the others keep Hartree–Fock's energies, which are often too deep. The rates depend strongly on those levels, so they're rougher than the peak. It's the total over all the ions that a collision gives, but leaves out excitation followed by autoionisation. Orbitals of like energies are listed together. Atoms beyond Ne have that basis uncontracted, and SBKJC core potentials, after Huo and Kim (Chem. Phys. Lett. 319, 576). Ionisation from those cores is left out.", "on_G₀W₀'s_levels": "The same sum, on ωB97X-D3(BJ)'s orbitals in that basis, with their binding energies from PySCF's G₀W₀ (density-fitted, by analytic continuation), and with no level moved. Each estimates a band of the photoelectron spectrum, without spin–orbit coupling, though beyond about 20 eV a real band often breaks up into satellites. Levels that DFT puts deeper than 40 eV only keep DFT's energies, and are marked so. A level's make-up is Löwdin's, in the free atoms' orbitals. Each spin has levels of its own, which only roughly stand for the ion's multiplets.", "dipole_and_polarisability": "ωB97M-V without its VV10 term, in PySCF, with all electrons in x2c-TZVPPall and diffuse functions. The polarisability is the electronic part alone, from the dipole in small static fields."}, "checks_against_measurements": ["On 1 measured peak cross section of a transition metal's compound, BEB on Hartree–Fock's levels is off by 0.30 Å² (2.0%), but that is too few to judge. BEB on G₀W₀'s levels is off by 9.7%.", "The rates, and the cross sections away from the peak, aren't checked.", "On 23 measured first photoelectron bands of transition metals' compounds (mostly closed shells), G₀W₀ is off by a mean of 0.25 eV (2.6%) and at most 0.7 eV, which passes the limit of 5% that was set beforehand. Their deeper levels aren't checked.", "On 16 measured polarisabilities (of hydrides, halides, three metallocenes and OsO4), ωB97M-V is off by a mean of 0.31 Å³ (3.6%), which passes the limit of 6% that was set beforehand, as do its trends. It had no case like this one, so this counts as unchecked."], "vertical_ionisation_energy_eV": {"ωB97M-V": 8.34, "PBE0-D3(BJ)": 8.13, "r²SCAN-D4": 7.7, "B2GP-PLYP-D3(BJ)": 7.23}, "Hartree–Fock_orbitals_[binding_eV,kinetic_eV,electrons]": [[11.3, 60.7, 1], [11.5, 66.6, 1, "moved to the ionisation energy"], [11.6, 52.3, 2], [12.0, 51.7, 3], [12.3, 44.3, 1], [13.3, 65.9, 2], [13.7, 57.1, 1], [13.9, 35.3, 5], [14.0, 39.1, 1], [14.0, 47.8, 2], [14.6, 46.2, 1], [14.7, 27.5, 4], [14.9, 39.8, 2], [15.1, 72.2, 1], [15.4, 53.7, 2], [15.9, 73.2, 1], [16.2, 36.2, 4], [16.9, 38.3, 3], [17.1, 64.2, 1], [17.3, 54.1, 1], [17.8, 34.5, 4], [21.6, 41.5, 4], [25.5, 35.1, 4], [28.1, 41.6, 4], [32.1, 83.6, 1], [35.4, 84.4, 1], [35.7, 71.1, 4], [54.0, 75.5, 1], [56.3, 72.9, 2], [59.6, 74.1, 2], [60.4, 75.1, 1], [88.5, 41.1, 1], [92.1, 41.2, 1], [305.8, 436.0, 12], [559.2, 794.4, 6]], "BEB_cross_section_Å²": {"10 eV": 0.102, "12 eV": 0.279, "15 eV": 1.51, "20 eV": 5.92, "30 eV": 13.2, "50 eV": 20.0, "70 eV": 22.0, "100 eV": 22.1, "200 eV": 18.4, "500 eV": 11.2, "1000 eV": 6.89}, "its_peak": {"eV": 86, "Å²": 22.3}, "BEB_rate_coefficient_for_Maxwellian_electrons_m³_per_s": {"kT = 2 eV": {"value": 2.8e-16, "with_the_methods'_highest_and_lowest_ionisation_energies": [2.8e-16, 4e-16]}, "kT = 3 eV": {"value": 2.7e-15, "with_the_methods'_highest_and_lowest_ionisation_energies": [2.7e-15, 3.1e-15]}, "kT = 5 eV": {"value": 2.1e-14, "with_the_methods'_highest_and_lowest_ionisation_energies": [2.1e-14, 2.2e-14]}, "kT = 10 eV": {"value": 1.3e-13, "with_the_methods'_highest_and_lowest_ionisation_energies": [1.3e-13, 1.3e-13]}}, "on_G₀W₀'s_levels": {"G₀W₀_levels_[binding_eV,kinetic_eV,electrons,make-up]": [[8.6, 93.4, 1, "55% V 3d, 27% O 2p"], [10.5, 56.4, 4, "64% O 2p, 21% C 2p"], [11.0, 56.0, 3, "48% O 2p, 30% C 2p"], [11.3, 61.8, 1, "29% C 2p, 28% O 2p"], [11.8, 62.4, 2, "83% O 2p"], [12.3, 59.9, 3, "53% O 2p"], [12.6, 58.8, 1, "40% O 2p, 24% C 2p"], [13.0, 35.1, 2, "53% C 2p, 32% H 1s"], [13.0, 37.9, 4, "44% C 2p, 32% H 1s"], [13.2, 53.2, 1, "39% O 2p, 26% C 2p"], [13.2, 60.1, 1, "41% O 2p, 22% C 2p"], [13.9, 41.4, 3, "44% C 2p, 25% H 1s"], [13.9, 45.6, 1, "39% C 2p, 26% O 2p"], [14.0, 28.2, 4, "58% C 2p, 36% H 1s"], [15.0, 35.6, 4, "57% C 2p, 21% O 2p"], [15.7, 37.7, 3, "55% C 2p"], [15.7, 41.3, 1, "51% C 2p, 21% O 2p"], [16.4, 36.1, 4, "48% C 2p, 24% O 2p"], [19.4, 44.0, 2, "26% H 1s, 26% C 2s"], [19.5, 42.7, 2, "26% C 2s, 25% H 1s"], [22.6, 36.0, 4, "48% C 2s, 32% H 1s"], [24.5, 43.6, 4, "51% C 2s, 22% H 1s"], [27.3, 86.9, 2, "84% O 2s"], [30.3, 70.1, 4, "62% O 2s"], [49.2, 74.1, 2, "98% V 3p", "DFT's"], [50.6, 73.5, 4, "97% V 3p", "DFT's"], [77.6, 40.8, 2, "97% V 3s", "DFT's"], [280.0, 435.5, 12, "99% C 1s", "DFT's"], [522.9, 793.8, 6, "100% O 1s", "DFT's"]], "BEB_cross_section_Å²": {"10 eV": 0.0601, "12 eV": 0.536, "15 eV": 2.77, "20 eV": 8.31, "30 eV": 16.6, "50 eV": 23.8, "70 eV": 25.8, "100 eV": 25.6, "200 eV": 21.0, "500 eV": 12.7, "1000 eV": 7.77}, "its_peak": {"eV": 82, "Å²": 26.0}, "BEB_rate_coefficient_for_Maxwellian_electrons_m³_per_s": {"kT = 2 eV": 4.3e-16, "kT = 3 eV": 4e-15, "kT = 5 eV": 2.9e-14, "kT = 10 eV": 1.6e-13}, "agreement": "Its first level, at 8.61 eV, is 3% above ωB97M-V's vertical ionisation energy. Its peak is 17% above that on Hartree–Fock's levels, and its rate at kT = 3 eV is 50% above theirs."}, "in_ωB97M-V": {"dipole_moment_D": 0.86, "mean_polarisability_Å³": 18.1}, "atoms_in_ωB97X-D3(BJ)_Å": "V 0.000 0.000 0.000; O -1.472 0.096 -0.551; C -1.256 1.054 3.136; C -0.206 1.823 2.342; C -0.797 3.004 1.582; O 0.443 0.938 1.433; H -1.725 1.703 3.892; H -0.798 0.196 3.651; H -2.043 0.682 2.460; H 0.576 2.188 3.032; H -1.577 2.655 0.884; H -1.252 3.727 2.278; H -0.016 3.523 1.006; C 0.161 -3.138 -1.601; C 1.136 -2.003 -1.887; C 0.804 -1.254 -3.172; O 1.146 -1.093 -0.790; H 0.186 -3.885 -2.410; H 0.419 -3.641 -0.657; H -0.866 -2.745 -1.523; H 2.160 -2.412 -1.959; H -0.215 -0.836 -3.114; H 0.853 -1.930 -4.040; H 1.515 -0.430 -3.334", "run_times": ["ωB97X-D3(BJ) relaxations of a neutral species, with its vibrations, and its single points in four functionals and with spin–orbit coupling, and its ions at that structure, its Hartree–Fock orbitals and its dipole in small fields, in PySCF (24 atoms): 2,072 s on 16 vCPUs (AMD EPYC).", "ωB97X-D3(BJ) single points of a neutral and its cation, with the neutral's Hartree–Fock orbitals and G0W0 levels, in PySCF (24 atoms): 617 s on 16 vCPUs (AMD EPYC)."]}